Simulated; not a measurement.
{"material": "amorphous Al₇₇La₂₃ oxide", "family": "silicate glasses and oxynitrides", "design": {"base": "Al", "second": "La", "second_percent": 23, "third": null, "third_percent": 0, "fourth": null, "fourth_percent": 0, "nitrogen": 0}, "nominal_atomic_percent": {"Al": 30.8, "La": 9.2, "O": 60.0}, "method": "One cell of this glass, which learned potentials quenched from the melt and DFT then relaxed. One cell's values scatter about the glass's. Springs kept the hot anions from pairing. So fast a quench leaves more disorder than a real glass has, and the composition may really crystallise or unmix. VASP then calculated the cells in r²SCAN+rVV10 at one k-point, without spin. A learned potential proposes how the ions follow a strain or a field, and directions in which it slides are pinned. That can leave one cell's modulus a fifth too high. The moduli are Voigt's averages, an upper bound. Neighbours are counted within 1.32 times the cation's usual distance to its three nearest anions, and their means are over the cations. The mean bond length averages each kind of bond's median. The formation energy is from the elements' crystals and molecules, with no correction. The electrons' responses are plain r²SCAN's. The spectrum is of independent electrons on a finer mesh, with the empty bands raised by HSE06's shift. Tauc's line is fitted where α is 30,000 to 200,000 per cm, and no gap is given where it ends well below the cells' lowest transitions. The index is at 633 nm, from ε∞ in a finite field, with that spectrum's dispersion.", "check_against_measurements": {"summary": "Against measurements on dense films and bulk glasses of oxides and oxynitrides, this method's mean error, and its root-mean-square error in a change, were: density 1% low and 5% (45 cases); Young's modulus 18% low and 21% (29 cases); index 1% high and 3% (34 cases); dielectric constant κ 3% low and 37% (76 cases); Tauc gap 13% low and 23% (31 cases, and 1 with no value). Over amorphous materials of all sorts, they were 1% high and 2% for 50 bond lengths, and 1% high and 13% for 53 coordination numbers. No formation energy or thermal conductivity was compared.", "properties": {"density": {"bar": "met", "least_change_taken_as_resolved": "12%"}, "Young's modulus": {"bar": "missed, with an error in a change of 21% (23% among films), against a bar of 11% and 64% for predicting no change", "least_change_taken_as_resolved": "26%"}, "refractive index": {"bar": "missed, with an error in a change of 4.1% among films, against a bar of 3.5% and 19% for predicting no change", "least_change_taken_as_resolved": "7%"}, "dielectric constant κ": {"bar": "missed, with an error in a change of 37% (45% among films), against a bar of 15% and 90% for predicting no change", "least_change_taken_as_resolved": "57%"}, "Tauc gap": {"bar": "missed, with an error in a change of 23%, against a bar of 9% and 39% for predicting no change", "least_change_taken_as_resolved": "26%"}, "mean bond length": {"bar": "missed, with an error in a change of 2.7% among films, against a bar of 2% and 22% for predicting no change", "least_change_taken_as_resolved": "4%"}, "mean coordination number": {"bar": "missed, with an error in a change of 13% (15% among films), against a bar of 10% and 69% for predicting no change", "least_change_taken_as_resolved": "17%"}}}, "atoms_in_the_cell": {"Al": 31, "La": 9, "O": 60}, "density_g_per_cm3": 4.018, "youngs_modulus_gpa": 126.084, "mean_coordination": 4.925, "mean_bond_length_angstrom": 2.023, "formation_energy_ev_per_atom": -3.368, "static_dielectric_constant": 11.74, "refractive_index": 1.767, "tauc_gap_ev": 6.141, "bulk_modulus_gpa": 118.362, "shear_modulus_gpa": 47.67, "electronic_dielectric_constant": 3.067, "hse06_gap_between_levels_at_gamma_ev": 5.214, "failures": [], "structure_from_the_learned_potential": {"cubic_cell_side_angstrom": 10.804, "positions_angstrom": {"Al": [[1.272, 5.048, 5.181], [2.026, 6.196, 10.44], [7.952, 1.81, 6.342], [5.423, 8.368, 4.632], [5.022, 10.533, 10.087], [2.105, 7.28, 7.499], [8.583, 6.44, 1.749], [7.726, 0.793, 1.358], [9.462, 7.802, 9.816], [7.375, 3.66, 0.666], [7.798, 9.818, 7.023], [2.591, 0.693, 1.091], [3.753, 3.251, 5.181], [4.287, 6.035, 6.322], [5.121, 9.791, 2.118], [6.671, 1.559, 9.097], [8.763, 10.301, 9.722], [6.549, 8.074, 0.108], [5.203, 5.34, 10.169], [5.463, 7.799, 8.189], [8.122, 6.897, 4.242], [8.698, 3.462, 8.507], [0.245, 9.5, 7.52], [10.311, 4.25, 0.23], [7.676, 6.523, 7.358], [1.833, 9.445, 10.19], [0.619, 4.554, 8.094], [10.13, 6.749, 6.76], [6.102, 4.204, 7.465], [10.617, 0.985, 1.308], [0.26, 1.848, 6.754]], "La": [[0.93, 7.373, 2.472], [2.18, 3.806, 2.26], [1.873, 0.368, 4.319], [3.316, 2.935, 9.269], [5.851, 1.536, 3.921], [5.176, 5.895, 2.715], [9.341, 3.276, 3.459], [3.698, 10.555, 7.247], [9.156, 9.839, 4.096]], "O": [[7.799, 0.183, 8.42], [5.963, 4.639, 0.746], [7.017, 7.152, 1.445], [10.713, 1.757, 5.036], [0.675, 9.361, 3.747], [2.949, 2.346, 0.515], [7.809, 5.477, 3.282], [7.19, 8.361, 4.529], [7.374, 2.459, 1.931], [4.576, 4.211, 6.416], [7.744, 2.875, 9.882], [3.839, 0.194, 2.329], [1.039, 0.253, 7.027], [1.517, 5.991, 8.696], [8.668, 6.573, 5.857], [0.619, 7.887, 6.681], [5.06, 6.669, 4.925], [5.147, 9.452, 8.686], [9.399, 2.262, 7.357], [9.315, 0.783, 2.593], [7.841, 4.748, 7.709], [5.921, 6.084, 7.305], [3.909, 1.54, 5.533], [5.82, 6.946, 9.75], [10.231, 9.354, 9.203], [3.244, 10.579, 10.384], [9.339, 7.527, 3.102], [0.34, 5.224, 3.7], [8.773, 4.753, 0.954], [5.325, 9.232, 0.488], [9.266, 6.877, 8.322], [6.781, 2.48, 7.489], [7.676, 2.704, 4.877], [10.553, 2.782, 1.116], [5.318, 4.055, 9.014], [3.867, 7.388, 7.523], [6.693, 10.621, 2.496], [1.887, 8.983, 8.429], [9.812, 7.091, 0.534], [7.422, 0.219, 5.768], [9.143, 0.533, 0.217], [7.975, 8.763, 10.151], [6.511, 0.659, 10.697], [0.959, 5.146, 0.545], [2.467, 6.052, 6.052], [10.153, 4.168, 9.263], [1.881, 7.857, 0.152], [2.852, 5.974, 2.514], [4.524, 3.503, 3.604], [4.606, 9.61, 5.514], [9.483, 9.566, 6.598], [4.814, 8.367, 3.003], [0.998, 10.634, 0.475], [0.049, 5.143, 6.542], [2.095, 3.562, 4.832], [4.898, 1.212, 8.887], [1.325, 2.992, 7.722], [1.371, 1.304, 2.381], [7.059, 8.256, 7.433], [3.495, 5.281, 10.426]]}}, "structure_relaxed_by_dft": {"cubic_cell_side_angstrom": 10.798, "positions_angstrom": {"Al": [[1.262, 5.037, 5.183], [2.032, 6.197, 10.436], [7.949, 1.813, 6.333], [5.415, 8.354, 4.629], [5.018, 10.521, 10.077], [2.112, 7.273, 7.494], [8.565, 6.428, 1.756], [7.726, 0.786, 1.351], [9.474, 7.798, 9.825], [7.37, 3.656, 0.665], [7.787, 9.811, 7.013], [2.59, 0.692, 1.086], [3.739, 3.248, 5.181], [4.286, 6.028, 6.321], [5.124, 9.78, 2.112], [6.665, 1.561, 9.088], [8.763, 10.299, 9.71], [6.558, 8.072, 0.101], [5.215, 5.347, 10.16], [5.467, 7.794, 8.173], [8.111, 6.889, 4.252], [8.696, 3.46, 8.504], [0.247, 9.494, 7.511], [10.305, 4.262, 0.237], [7.679, 6.518, 7.364], [1.827, 9.442, 10.181], [0.621, 4.547, 8.094], [10.128, 6.743, 6.767], [6.105, 4.205, 7.443], [10.607, 0.993, 1.301], [0.259, 1.842, 6.752]], "La": [[0.914, 7.363, 2.471], [2.166, 3.799, 2.265], [1.87, 0.376, 4.312], [3.326, 2.958, 9.267], [5.847, 1.557, 3.891], [5.147, 5.895, 2.702], [9.335, 3.293, 3.461], [3.699, 10.558, 7.242], [9.142, 9.839, 4.097]], "O": [[7.789, 0.183, 8.412], [5.957, 4.63, 0.748], [6.999, 7.136, 1.441], [10.687, 1.751, 5.031], [0.673, 9.357, 3.741], [2.948, 2.344, 0.516], [7.809, 5.467, 3.287], [7.18, 8.355, 4.534], [7.367, 2.45, 1.923], [4.565, 4.205, 6.412], [7.734, 2.878, 9.876], [3.838, 0.19, 2.324], [1.043, 0.25, 7.012], [1.525, 5.979, 8.694], [8.67, 6.577, 5.862], [0.624, 7.879, 6.68], [5.053, 6.653, 4.911], [5.145, 9.449, 8.671], [9.396, 2.259, 7.355], [9.303, 0.773, 2.582], [7.846, 4.742, 7.699], [5.927, 6.081, 7.276], [3.913, 1.535, 5.514], [5.843, 6.944, 9.73], [10.235, 9.351, 9.193], [3.242, 10.563, 10.389], [9.323, 7.524, 3.107], [0.322, 5.203, 3.7], [8.765, 4.744, 0.964], [5.326, 9.221, 0.481], [9.271, 6.872, 8.331], [6.773, 2.477, 7.479], [7.663, 2.718, 4.875], [10.553, 2.794, 1.129], [5.322, 4.072, 8.997], [3.868, 7.356, 7.537], [6.692, 10.607, 2.492], [1.897, 8.978, 8.423], [9.804, 7.077, 0.554], [7.419, 0.223, 5.757], [9.141, 0.551, 0.204], [7.991, 8.766, 10.165], [6.501, 0.661, 10.69], [0.968, 5.144, 0.546], [2.464, 6.045, 6.041], [10.154, 4.156, 9.265], [1.866, 7.857, 0.156], [2.836, 5.967, 2.526], [4.498, 3.503, 3.591], [4.58, 9.572, 5.527], [9.479, 9.565, 6.593], [4.805, 8.36, 2.999], [0.99, 10.641, 0.463], [0.045, 5.13, 6.542], [2.079, 3.546, 4.833], [4.886, 1.219, 8.886], [1.331, 2.984, 7.718], [1.371, 1.307, 2.374], [7.067, 8.249, 7.437], [3.513, 5.308, 10.446]]}}, "run_times": ["melt and quench on the learned potential PET-MAD-S 1.6, 6 runs (100 atoms): 6,902 to 7,239 s each on 4 vCPUs (AMD EPYC).", "r²SCAN+rVV10 relaxation in VASP, 6 runs (100 atoms): 236 to 939 s each on 16 vCPUs (AMD EPYC, Intel Xeon).", "r²SCAN response to a field in VASP, 4 runs (100 atoms): 1,166 to 2,790 s each on 16 vCPUs (AMD EPYC, Intel Xeon).", "r²SCAN+rVV10 force constants in VASP, 4 runs (100 atoms): 742 to 1,146 s each on 16 vCPUs (AMD EPYC, Intel Xeon).", "r²SCAN+rVV10 elastic constants in VASP, 5 runs (100 atoms): 1,005 to 1,650 s each on 16 vCPUs (AMD EPYC, Intel Xeon).", "HSE06 levels in VASP, 4 runs (100 atoms): 124 to 344 s each on 16 vCPUs (AMD EPYC, Intel Xeon).", "r²SCAN optical spectrum in VASP, 4 runs (100 atoms): 496 to 924 s each on 16 vCPUs (AMD EPYC).", "r²SCAN+rVV10 elastic constants in VASP, with no result: 928 s on 16 vCPUs (Intel Xeon)."]}